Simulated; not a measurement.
{"formula": "KNa2RhF6", "space_group": "P2_1/c", "property": "effective masses", "method": {"name": "r²SCAN without spin–orbit coupling or phonons, as the bare bands' conductivity masses, averaged over each edge's carriers at 300 K", "program": "The DFT code and BoltzTraP2 26.3.1"}, "notes": ["A carrier's mass is the harmonic mean over directions.", "The distance to the next band is the least at one k-point, among the states within 0.1 eV of the edge.", "A density-of-states mass gives the effective density of states at 300 K, and can lie under the conductivity mass where a band isn't parabolic.", "Values are capped at 50 mₑ. A heavier mass is only rough, and the interpolation's noise can make it far too light.", "Coordinates of k are in the reciprocal axes of the conventional cell.", "The remaining notes are on the crystal's structure and ground state.", "In our tests on compounds of Rh, Ir, Pd, Pt or Au with oxygen or a halogen, the gap in r²SCAN was typically 30 to 50% narrower than HSE06's, which may itself be too wide."], "caution": "Some of these results are doubtful; see the notes after them.", "values": {"electron_mass_mₑ": "over 50", "electron_masses_by_direction_mₑ": {"at 5° from the normal to the ab plane": "over 50", "along b": "over 50", "at 5° from a": "over 50"}, "electron_density_of_states_mass_mₑ": 42, "effective_density_of_conduction_states_at_300_K_per_cm3": 6.9e+21, "conduction_bottom_at": "zone-boundary point k = (0.5, 0.5, 0)", "distance_to_the_next_conduction_band_eV": 0.0, "hole_mass_mₑ": 37, "hole_masses_by_direction_mₑ": {"at 3° from a": 16, "at 3° from the normal to the ab plane": "over 50", "along b": "over 50"}, "hole_density_of_states_mass_mₑ": 30, "effective_density_of_valence_states_at_300_K_per_cm3": 4.1e+21, "valence_top_at": "zone-boundary point k = (0.5, 0, 0)", "distance_to_the_next_valence_band_eV": 0.0}, "structure": {"cell": {"a": 5.689, "b": 6.144, "c": 9.92, "beta": 124.03}, "sites": [["K", "2a", 0, 0, 0], ["Na", "4e", 0.2135, 0.0272, 0.7155], ["Rh", "2d", 0.5, 0, 0.5], ["F", "4e", 0.1762, 0.1488, 0.481], ["F", "4e", 0.2235, 0.7372, 0.8681], ["F", "4e", 0.4359, 0.1437, 0.3017]], "relaxed_in": "r²SCAN", "starting_structure": "a calculated one from the Alexandria database"}, "ground_state": {"method": "r²SCAN", "program": "dft", "energy_above_hull_meV_per_atom": 43, "magnetic_order": "none"}, "notes_on_the_results": {"notes": ["Electrons, whose edge lies at the zone-boundary point k = (0.5, 0.5, 0): 55 mₑ at 5° from the normal to the ab plane, 69 along b and 190 at 5° from a, with a harmonic mean of 79. Their density-of-states mass, with all bands and valleys, is 42.5 mₑ. Two bands meet at the edge, to within 5 meV.", "Holes, whose edge lies at the zone-boundary point k = (0.5, 0, 0): 16.2 mₑ at 3° from a, 100 at 3° from the normal to the ab plane and 110 along b, with a harmonic mean of 37.1. Their density-of-states mass, with all bands and valleys, is 29.8 mₑ. Two bands meet at the edge, to within 5 meV.", "The interpolation failed our checks on a uniform k-mesh of 200 points, so these masses are from one of 490, with any finer points near the band edges."], "on_the_method": {"known_error": "We have no test on bands as narrow as its electrons' and holes', whose masses depend strongly on the functional, and whose real carriers often hop as small polarons."}}, "run_times": {"this_property": ["r²SCAN single point with band energies, 8 runs (20 atoms, 36 k-points): from 11 s to 28 s (both of those: bands at 320 k-points) on 16 vCPUs, summing to 2.4 min.", "r²SCAN single point with band energies (20 atoms, 36 k-points, bands at 26 k-points): 23 s on 4 vCPUs (Intel Xeon).", "BoltzTraP2, band interpolation and Boltzmann transport, 2 runs (20 atoms, 10 bands): 5 s (165 irreducible k-points) and 18 s (809 irreducible k-points) on 4 vCPUs (AMD EPYC).", "Together these used 41 vCPU-minutes."]}}